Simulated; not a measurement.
{"formula": "BaSrH2F6", "space_group": "C2/c", "property": "effective masses", "method": {"name": "r²SCAN without spin–orbit coupling or phonons, as the bare bands' conductivity masses, averaged over each edge's carriers at 300 K", "program": "The DFT code and BoltzTraP2 26.3.1", "known_error": "We have no test on bands as narrow as its holes', whose masses depend strongly on the functional, and whose real carriers often hop as small polarons, while in our tests the electrons' masses of 12 semiconductors were 8% off HSE06's."}, "notes": ["A carrier's mass is the harmonic mean over directions.", "The distance to the next band is the least at one k-point, among the states within 0.1 eV of the edge.", "The remaining notes are on the crystal's structure and ground state.", "The gap of a halide in r²SCAN is typically 25 to 35% too narrow, by our tests."], "values": {"electron_mass_mₑ": 0.52, "electron_masses_by_direction_mₑ": {"along b": 0.5, "at 6° from the normal to the bc plane": 0.52, "at 6° from c": 0.55}, "electron_density_of_states_mass_mₑ": 0.51, "effective_density_of_conduction_states_at_300_K_per_cm3": 9.3e+18, "conduction_bottom_at": "Γ", "distance_to_the_next_conduction_band_eV": 0.91, "hole_mass_mₑ": 12, "hole_masses_by_direction_mₑ": {"at 4° from the normal to the ab plane": 7.2, "along b": 15, "at 4° from a": 22}, "hole_density_of_states_mass_mₑ": 11, "effective_density_of_valence_states_at_300_K_per_cm3": 8.7e+20, "valence_top_at": "Γ", "distance_to_the_next_valence_band_eV": 0.0}, "structure": {"cell": {"a": 8.638, "b": 9.296, "c": 7.62, "beta": 122.52}, "sites": [["Ba", "4e", 0, 0.1014, 0.25], ["Sr", "4e", 0, 0.6581, 0.25], ["H", "8f", 0.2146, 0.3554, 0.2574], ["F", "8f", 0.1234, 0.4344, 0.1548], ["F", "8f", 0.1422, 0.1208, 0.9921], ["F", "8f", 0.189, 0.2406, 0.6246]], "relaxed_in": "r²SCAN", "starting_structure": "a calculated one from the Alexandria database"}, "ground_state": {"method": "r²SCAN", "program": "dft", "energy_above_hull_meV_per_atom": 35, "magnetic_order": "none"}, "run_times": {"this_property": ["r²SCAN single point with band energies, 5 runs (20 atoms, 36 k-points): from 10 s (bands at 63 k-points) to 29 s (bands at 320 k-points) on 16 vCPUs, summing to 76 s.", "BoltzTraP2, band interpolation and Boltzmann transport (20 atoms, 11 bands, 463 irreducible k-points): 7 s on 4 vCPUs (AMD EPYC).", "Together these used 21 vCPU-minutes."]}}